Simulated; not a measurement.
{"what": "Modifying a surface, as before an etch: N replaced by 3 F, on bare ZrN(100)", "coverage": "8 exchanges in the cell, which is 9.5 per nm², or 1 for each (1×1) cell of the unreconstructed face", "series": "The coverage changes, through 1, 2, 4, 6 and 8 in the cell.", "method": "Plane-wave PAW DFT in our DFT code, with a smooth cutoff centred on 570 eV, a shifted 4×4 mesh, a dipole correction, and Gaussian smearing of 0.2 eV, extrapolated to zero. Slabs and gases were relaxed in r²SCAN+rVV10. RPBE and rev-vdW-DF2 are single points on the r²SCAN+rVV10 structures and lattice, and of those only rev-vdW-DF2 has dispersion. The cell keeps the untreated lattice, so a modified layer can be strained. Energies have no zero-point, thermal or spin–orbit terms, and none is a barrier. Each slab's energy had a search for lower electronic states, spin-polarised ones included. Each gas is the lowest of a few shapes, in each functional's own lowest spin, which needn't be the measured ground state.", "starting_surface": "Zr₃₂N₃₂, over 83.8 Å². The slab was cut from the bulk crystal, with 4 atomic layers. The lowest 2 are held at the bulk's places.", "search": "Basin hopping with short anneals, on the learned potentials PET-MAD-XS and PET-MAD-S (1.6), which have no spin, tried 24,188 structures, with the added atoms on the surface, in its bonds and beneath it. From the lowest, 400 more were tried on another learned potential. The lowest structures on like materials and at a neighbouring coverage (after a further search) were also tried here, first on a learned potential. The surface's own atoms could move, but none was added or lost beyond the exchange, which fixes only the net composition. A structure didn't count if a molecule had come off, if two like added atoms had bonded, if one lay among the held atoms, or if it stood over 6 Å above the starting top. DFT calculated 20 of them and relaxed 7, with PET-MAD-S choosing the optimiser's steps. DFT ranked them without spin, apart from the few that had a search for lower states, and then tried 19 of the others again with spin. The lowest in this cell needn't be the real surface's form, nor one that it can reach.", "known_errors": "This surface's values haven't been checked against measurements. On elemental metals, r²SCAN+rVV10 overbound 14 measured adatoms by a mean 12% of their bonds (0.41 eV), and RPBE erred by 5%. Against nine measured enthalpies of reactions among main-group gases, the bare electronic energies were off by a mean 2% (0.16 eV) in r²SCAN+rVV10, 8% in RPBE, 5% in rev-vdW-DF2 and 2% in HSE06. Against four of tungsten's fluorides, which also lack spin–orbit coupling, r²SCAN+rVV10 overbound by a mean 7% (0.9 eV). Removal energies haven't been checked against measurements, and aren't etch rates. They can jump by several eV between coverages, with how well the hole heals. Of about 1,600 whose remaining atoms another calculation also reached, a fifth were over 10% lower with the rest in its lowest known form. RPBE's removal energies can be far below the others'. In one test each on Si, TiN and HfO₂, relaxing the slabs in RPBE at its own volume raised them by 1, 5 and 19% (up to 0.65 eV), which closed under a fifth of that difference. A second search, twice as hard and from another seed, ended over 0.05 eV a cell above or below the first in 3 of 78 plain overlayers, and in 33 of 76 rebuilt layers. Those 33 differed by a median 3% of the mean reaction energy (0.04 eV), and four by over 10%. On the same structures and one k-point, VASP differed from our DFT code by a mean 0.7% in both 173 reaction energies (0.01 eV) and 100 removal energies (0.03 eV). Lower structures can still have been missed. A rebuilt layer's shift of levels depends on the structure that its search ended in, which all the methods share. In 76 such layers a second search moved it by a mean 22% (0.24 eV) in r²SCAN+rVV10, and by up to 2 eV, with a change of sign. It moved 78 plain overlayers' shifts by a mean 4%, and seven of those by 0.05 to 0.5 eV.", "doubts": ["Some of these results are doubtful; see the notes after them."], "lowest_structure_in_r²SCAN+rVV10": "Back bonds broken in the cell, besides those of the atoms that were exchanged: 3. Added atoms that lie beneath a neighbour: 10. Atoms other than H, N, O, S and halogens that lie over 1.2 Å from the starting places that they best match: 3 Zr (up to 3.5 Å; 3 lifted by over 1.5 Å, and at most 3.4).", "reaction_energies_eV (negative is downhill)": [{"reaction": "N(surface) + 3 HF(g) → 3 F(surface) + NH₃(g)", "mean_from_the_starting_surface": {"r²SCAN+rVV10": -4.05, "RPBE": -3.13, "rev-vdW-DF2": -3.48}, "methods_on_its_sign": "they agree", "mean_from_6_to_8_in_the_cell": {"r²SCAN+rVV10": -3.84, "RPBE": -3.36, "rev-vdW-DF2": -3.37}}, {"reaction": "N(surface) + 3/2 F₂(g) → 3 F(surface) + 1/2 N₂(g)", "mean_from_the_starting_surface": {"r²SCAN+rVV10": -11.49, "RPBE": -10.42, "rev-vdW-DF2": -10.77}, "methods_on_its_sign": "they agree"}], "taking_off_an_atom": {"about": "The energy to take one atom of the surface into the gas, alone or with ligands from within 5 Å. PET-MAD-S ranked up to 12 unlike atoms that have enough within that reach, mostly with only their own and the nearest others, and DFT relaxed what the easiest of those left behind. That had no further search, so each value is an upper bound on its reaction's energy in this cell. A lone atom was taken from a modified site. Bonds and moves are net changes, since a like atom can drop into the hole. Only these products were tried.", "from_this_surface": [{"leaves_as": "ZrF₂(g)", "its_unpaired_electrons_in_r²SCAN+rVV10": 2, "energy_eV": {"r²SCAN+rVV10": 4.8, "RPBE": 4.02, "rev-vdW-DF2": 4.82}, "methods_on_the_sign": "they agree", "bonds_cut": {"Zr–F": 4}, "net_bonds_gained_by_the_rest": {"Zr–F": 2}, "its_ligands": "It had 2 of its 2 ligands already.", "atoms_tried": 8, "largest_move_of_the_rest_Å": 1.63, "doubts": ["Some of these results are doubtful; see the notes after them."], "notes_on_the_results": {"doubts": ["In r²SCAN+rVV10 the program warned of: density in vacuum.", "In RPBE the program warned of: density in vacuum."]}}, {"leaves_as": "ZrF₄(g)", "its_unpaired_electrons_in_r²SCAN+rVV10": 0, "energy_eV": {"r²SCAN+rVV10": 2.8, "RPBE": 0.52, "rev-vdW-DF2": 2.13}, "methods_on_the_sign": "they agree", "bonds_cut": {"Zr–F": 4}, "net_bonds_gained_by_the_rest": {"Zr–F": -1}, "its_ligands": "It had 4 of its 4 ligands already.", "atoms_tried": 8, "largest_move_of_the_rest_Å": 1.33}, {"leaves_as": "NF₃(g)", "its_unpaired_electrons_in_r²SCAN+rVV10": 0, "energy_eV": {"r²SCAN+rVV10": 18.13, "RPBE": 15.01, "rev-vdW-DF2": 17.11}, "methods_on_the_sign": "they agree", "bonds_cut": {"Zr–F": 6, "Zr–N": 5}, "net_bonds_gained_by_the_rest": {"Zr–F": 1}, "its_ligands": "It had none of its 3 ligands, and took 3 from other atoms.", "atoms_tried": 1, "largest_move_of_the_rest_Å": 0.93, "doubts": ["Some of these results are doubtful; see the notes after them."], "notes_on_the_results": {"doubts": ["In r²SCAN+rVV10 the program warned of: density in vacuum.", "In RPBE the program warned of: density in vacuum.", "In rev-vdW-DF2 the program warned of: density in vacuum."]}}], "from_the_starting_surface": [{"leaves_as": "Zr(g)", "its_unpaired_electrons_in_r²SCAN+rVV10": 4, "energy_eV": {"r²SCAN+rVV10": 8.88, "RPBE": 8.31, "rev-vdW-DF2": 9.48}, "methods_on_the_sign": "they agree", "bonds_cut": {"Zr–N": 5}, "atoms_tried": 1, "largest_move_of_the_rest_Å": 0.18}]}, "the_modified_layer": {"about": "All in r²SCAN+rVV10, as means over each group. For the surface's own atoms, two numbers are the values before and after the modification. Bonds are judged by distance. A back bond joins two of the starting surface's atoms, other than H and terminal groups, and counts as broken once it's 25% longer or another atom has gone into it. ICOHP (more negative for a stronger covalent bond, and not a bond energy) and the bond order ICOBI come from our DFT code's own, still provisional projection, and compare only between bonds of the same elements. Bader's charges are left out where their basins are in doubt. Löwdin's depend on the projection, and show only trends.", "added_atoms": [{"atoms": "8 F, bonded to 2 Zr", "height_over_those_Å": 1.0, "Bader_charge_e": -0.74, "Löwdin_charge_e": -0.44, "F–Zr": {"length_Å": 2.111, "range_Å": [2.05, 2.21], "ICOHP_eV": -3.79, "ICOBI": 0.42}}, {"atoms": "7 F, bonded to 2 Zr, with at least one of those over 0.6 Å above it", "height_over_those_Å": -0.06, "Bader_charge_e": -0.76, "Löwdin_charge_e": -0.47, "F–Zr": {"length_Å": 2.128, "range_Å": [2.01, 2.23], "ICOHP_eV": -3.64, "ICOBI": 0.39}}, {"atoms": "3 F, bonded to 3 Zr", "height_over_those_Å": 0.51, "Bader_charge_e": -0.8, "Löwdin_charge_e": -0.46, "F–Zr": {"length_Å": 2.268, "range_Å": [2.13, 2.39], "ICOHP_eV": -2.52, "ICOBI": 0.25}}, {"atoms": "3 F, bonded to 1 Zr", "height_over_those_Å": 1.53, "Bader_charge_e": -0.66, "Löwdin_charge_e": -0.39, "F–Zr": {"length_Å": 1.88, "ICOHP_eV": -7.17, "ICOBI": 0.93}}, {"atoms": "2 F, bonded to 3 Zr, with at least one of those over 0.6 Å above it", "height_over_those_Å": 0.37, "Bader_charge_e": -0.82, "Löwdin_charge_e": -0.46, "F–Zr": {"length_Å": 2.257, "range_Å": [2.16, 2.43], "ICOHP_eV": -2.6, "ICOBI": 0.27}}, {"atoms": "1 F, bonded to 1 Zr, with at least one of those over 0.6 Å above it", "height_over_those_Å": -0.92, "Bader_charge_e": -0.7, "Löwdin_charge_e": -0.44, "F–Zr": {"length_Å": 1.914, "ICOHP_eV": -6.56, "ICOBI": 0.83}}], "lowest_and_highest_added_atom_over_the_starting_top_Å": [-0.33, 4.83], "mean_distance_to_the_nearest_like_added_atom_Å": {"F": 2.53}, "the_surface's_atoms": [{"atoms": "6 Zr, bonded to 1 F of the added atoms", "rise_Å": -0.06, "Bader_charge_e": [1.91, 1.92], "change_of_Löwdin_charge_e": 0.09, "back_bonds_an_atom": {"before": 6.0, "kept": 4.5, "lost_in_the_exchange": 1.5}, "kept_back_bonds": {"to": "N", "length_Å": [2.288, 2.264], "ICOHP_eV": [-3.19, -3.55], "ICOBI": [0.429, 0.52]}}, {"atoms": "2 Zr, bonded to 4 F of the added atoms", "rise_Å": 0.19, "Bader_charge_e": [1.99, 1.98], "change_of_Löwdin_charge_e": 0.21, "back_bonds_an_atom": {"before": 5.0, "kept": 2.0, "lost_in_the_exchange": 3.0}, "kept_back_bonds": {"to": "N", "length_Å": [2.23, 2.2], "ICOHP_eV": [-3.84, -4.17], "ICOBI": [0.62, 0.646]}}, {"atoms": "2 Zr, bonded to 5 F of the added atoms", "rise_Å": 0.49, "Bader_charge_e": [1.99, 2.26], "change_of_Löwdin_charge_e": 0.42, "back_bonds_an_atom": {"before": 5.0, "kept": 1.5, "lost_in_the_exchange": 3.5}, "kept_back_bonds": {"to": "N", "length_Å": [2.251, 2.215], "ICOHP_eV": [-3.75, -3.95], "ICOBI": [0.598, 0.606]}}, {"atoms": "1 Zr, bonded to 6 F of the added atoms", "rise_Å": 0.22, "Bader_charge_e": [1.99, 2.27], "change_of_Löwdin_charge_e": 0.48, "back_bonds_an_atom": {"before": 5.0, "kept": 1.0, "lost_in_the_exchange": 4.0}, "kept_back_bonds": {"to": "N", "length_Å": [2.166, 2.269], "ICOHP_eV": [-4.11, -3.56], "ICOBI": [0.685, 0.548]}}, {"atoms": "2 lifted Zr, bonded to 6 F of the added atoms", "rise_Å": 3.15, "Bader_charge_e": [2.0, 2.86], "change_of_Löwdin_charge_e": 0.96, "back_bonds_an_atom": {"before": 5.0, "kept": 0.0, "broken": 1.0, "lost_in_the_exchange": 4.0}}, {"atoms": "1 lifted Zr, bonded to 7 F of the added atoms", "rise_Å": 2.82, "Bader_charge_e": [1.99, 2.87], "change_of_Löwdin_charge_e": 0.94, "back_bonds_an_atom": {"before": 5.0, "kept": 0.0, "broken": 1.0, "lost_in_the_exchange": 4.0}}], "broken_back_bonds_in_the_cell": 3}, "levels_eV": {"work_function_before_and_after": {"r²SCAN+rVV10": [2.29, 5.21], "RPBE": [2.13, 5.03], "rev-vdW-DF2": [2.72, 5.39]}, "its_change": {"r²SCAN+rVV10": 2.92, "RPBE": 2.91, "rev-vdW-DF2": 2.67}}, "other_structures": {"others_that_r²SCAN+rVV10_relaxed_to_within_0.01_to_0.2_eV_a_cell": 2}, "structure": {"about": "Relaxed in r²SCAN+rVV10, in Cartesian Å, and without its 32 deepest atoms.", "cell": [[9.154, 0.0, 0.0], [0.0, 9.154, 0.0], [0.0, 0.0, 26.0]], "added": ["F 4.06 8.39 13.75", "F 7.82 8.52 13.23", "F 1.61 4.27 13.03", "F 3.04 1.86 12.92", "F 1.45 8.47 12.59", "F 0.38 1.64 12.39", "F 5.12 0.30 11.21", "F 3.58 3.94 11.17", "F 9.03 3.71 10.97", "F 3.14 7.55 10.87", "F 2.30 1.17 10.76", "F 7.63 7.52 10.76", "F 5.94 2.92 10.75", "F 7.81 1.15 10.60", "F 5.46 6.02 10.57", "F 1.18 5.79 10.28", "F 0.72 8.32 10.05", "F 1.81 3.40 9.52", "F 4.63 2.18 8.77", "F 3.21 5.20 8.69", "F 6.70 9.10 8.67", "F 8.98 2.32 8.65", "F 4.52 7.32 8.64", "F 2.56 9.08 8.59"], "others": ["Zr 3.47 9.14 12.13", "Zr 8.82 8.96 11.70", "Zr 1.76 3.07 11.59", "Zr 4.97 4.31 9.55", "Zr 2.17 7.09 8.99", "Zr 6.76 6.73 8.97", "Zr 6.87 2.26 8.96", "Zr 0.00 4.58 8.95", "N 7.04 4.53 8.92", "N 6.87 2.24 6.78", "N 6.85 6.88 6.78", "N 2.32 6.93 6.73", "N 0.01 4.51 6.68", "Zr 6.90 4.56 6.61", "N 0.01 9.15 6.59", "N 2.30 2.31 6.59", "Zr 0.03 6.88 6.58", "Zr 2.25 4.58 6.55", "Zr 4.54 2.21 6.53", "Zr 2.27 0.06 6.52", "Zr 4.56 6.98 6.50", "Zr 6.89 9.14 6.49", "N 4.58 0.02 6.49", "Zr 0.08 2.22 6.48"]}, "notes_on_the_results": {"doubts": ["In r²SCAN+rVV10 the program warned of: density in vacuum.", "In RPBE the program warned of: density in vacuum.", "In rev-vdW-DF2 the program warned of: density in vacuum."]}, "run_times": ["r²SCAN+rVV10 relaxation of the starting surface in our DFT code, with other functionals' single points (64 atoms): 1,320 s on 16 vCPUs (AMD EPYC).", "r²SCAN+rVV10 relaxations of a gas in our DFT code, with other functionals' single points, 8 runs (1 to 5 atoms): 56 to 1,851 s each on 8 vCPUs (AMD EPYC, Intel Xeon, Intel Xeon Platinum 8488C).", "relaxations with the treatment undone, on the learned potential PET-MAD-S (1.6): 55 s on 32 vCPUs (AMD EPYC 9755).", "r²SCAN+rVV10 relaxations of the surfaces that products leave behind, in our DFT code, with other functionals' single points, 2 runs (63 to 76 atoms): 654 to 7,521 s each on 32 vCPUs (Intel Xeon).", "basin hopping on the learned potentials PET-MAD-XS and PET-MAD-S (1.6), 3 runs (80 atoms): 1,553 to 3,495 s each on 16 vCPUs (AMD EPYC, Intel Xeon).", "random changes to structures, with no calculation, 2 runs: 3 to 5 s each on 4 vCPUs (AMD EPYC).", "relaxations with a learned potential, and not DFT, 4 runs (80 atoms): 1 to 46 s each on one shared H100.", "r²SCAN+rVV10 relaxations of a coverage's candidates in our DFT code, with other functionals' single points, 2 runs (80 atoms): 3,058 to 11,100 s each on 32 vCPUs (Intel Xeon).", "a look for atoms to remove, on the learned potential PET-MAD-S (1.6): 57 s on 32 vCPUs (AMD EPYC 9755)."]}